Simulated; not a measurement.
{"formula": "Mn3P2", "space_group": "Pnma", "property": "band gap", "method": {"name": "HSE06, without phonons or spin–orbit coupling", "program": "dft", "known_error": "In our tests HSE06 closed several narrow gaps, of up to 0.3 eV, and an optical one of 0.75 eV. A zero can also be false where the real crystal has a lower symmetry."}, "notes": ["The run keeps the crystal's symmetry, so it could miss a gap that needs orbitals or charges to order.", "The remaining notes are on the crystal's structure and ground state.", "r²SCAN can give a metal moments that are too large, or that the real one lacks, and can choose the wrong order.", "r²SCAN's large moments on Mn made several metals' volumes over 5% too large in our tests."], "caution": "The crystal's structure or ground state is in some doubt; see the notes after the results.", "structure": {"cell": {"a": 8.96, "b": 3.398, "c": 9.34}, "sites": [["Mn", "4c", 0.0544, 0.25, 0.1297], ["Mn", "4c", 0.2172, 0.25, 0.7923], ["Mn", "4c", 0.3708, 0.25, 0.0533], ["P", "4c", 0.3134, 0.25, 0.4841], ["P", "4c", 0.4852, 0.25, 0.8216]], "relaxed_in": "r²SCAN", "starting_structure": "a calculated one from the Alexandria database"}, "values": {"band_gap_eV": 0.0}, "ground_state": {"method": "r²SCAN", "program": "dft", "energy_above_hull_meV_per_atom": 5, "band_gap_eV": 0.0, "magnetic_order": "antiferromagnetic"}, "notes_on_the_results": {"notes": ["The remaining notes are on the crystal's structure and ground state.", "Another structure of this formula, one built by analogy with a form of Mn₃As₂, in space group C2/m, lies 5 meV per atom below the crystal."]}, "run_times": {"this_property": ["HSE06 single point with band energies (20 atoms, 72 k-points, bands at 17 k-points, spin-polarised): 4.6 min on 16 vCPUs (AMD EPYC).", "HSE06 single point (20 atoms, 72 k-points, spin-polarised): 1.8 min on 16 vCPUs (AMD EPYC).", "Together these used 1.7 vCPU-hours."]}}